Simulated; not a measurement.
{"material": "amorphous La₀.₈Sc₀.₂O₁.₅ on 4H-SiC", "family": "amorphous insulators on GaN and silicon carbide", "design": {"channel": "4H-SiC", "host": "La", "guest": "Sc", "share": 0.2, "nitrogen": 0}, "what": "one periodic stack of amorphous La₀.₈Sc₀.₂O₁.₅ and 4H-SiC(0001), with two interfaces", "formula": "La27Sc7C120H24O63Si120", "method": "Quenched from the melt with the learned potential PET-MAD, and partly relaxed in r²SCAN with the channel's inner planes held. The barriers use this stack's line-up, HSE06 edges for the channel, and dielectric-dependent PBE0 edges for the vibrating glass. The channel is two mirrored halves, whose backs are capped with hydrogen and face each other across a gap.", "check_against_measurements": {"summary": "Barriers for holes were compared with 18 photoemission values from three groups, mostly of simple oxides on GaN. A change of insulator within one group's values was 0.63 eV off, against 1.03 eV for predicting no change, but among the metal oxides alone it was hardly better than predicting no change. Barriers for electrons failed the same check (1.6 eV off, no better than no change), and oxynitrides, the interface's own dipole and the other properties are unchecked.", "properties": {"barrier for holes": {"bar": "missed, with an error in a change of 0.63 eV, where 0.5 was allowed and predicting no change gives 1.03", "least_change_taken_as_resolved": "0.65 eV"}}, "failed": {"barrier for electrons": "an error in a change of 1.63 eV, against a bar of 0.50 and 1.60 for predicting no change"}}, "caveats": ["The hybrid's gaps of these glasses can miss those of real films by about 2 eV either way. Silica's is 9.9 eV against a measured 8.9 (Afanas'ev and Stesmans, 2000), and MgO's barriers on GaN are 2.3 eV for holes and 0.1 for electrons, against a measured 1.2 and 2.8 (Supardan and colleagues, 2019)."], "caution": "Some of these results are doubtful; see the notes after them.", "quench_ps": 13.8, "barriers_ev": {"electrons": 0.279, "holes": 1.909}, "r2scan_gap_at_one_k_point_ev": 1.372, "largest_force_left_ev_angstrom": 0.074, "structure_from_learned_potential": {"lattice_angstrom": [[9.228, 5.328, 0.0], [-9.228, 5.328, 0.0], [0.0, 0.0, 45.662]], "sites_fractional": [["Si", 0.0039, 0.5027, 0.6013], ["Si", 0.1731, 0.8382, 0.6013], ["Si", 0.9952, 0.9943, 0.6012], ["Si", 0.1619, 0.3289, 0.6012], ["Si", 0.3337, 0.6635, 0.6014], ["Si", 0.3326, 0.1732, 0.5999], ["Si", 0.5087, 0.504, 0.5991], ["Si", 0.6639, 0.8374, 0.5998], ["Si", 0.4987, 0.0015, 0.5994], ["Si", 0.6647, 0.3327, 0.6013], ["Si", 0.8367, 0.6673, 0.5954], ["Si", 0.8314, 0.1665, 0.6024], ["C", 0.1691, 0.6686, 0.5869], ["C", 0.3343, 0.0053, 0.5862], ["C", 0.1615, 0.1634, 0.5866], ["C", 0.3343, 0.4967, 0.5872], ["C", 0.4968, 0.8326, 0.5861], ["C", 0.5021, 0.3354, 0.5857], ["C", 0.6706, 0.6731, 0.5852], ["C", 0.8327, 0.0017, 0.5868], ["C", 0.6676, 0.1678, 0.5867], ["C", 0.8338, 0.4978, 0.5865], ["C", 0.0045, 0.8346, 0.5861], ["C", 0.9979, 0.333, 0.5873], ["Si", 0.1673, 0.6671, 0.5456], ["Si", 0.3333, 0.0009, 0.5452], ["Si", 0.1653, 0.1659, 0.5454], ["Si", 0.333, 0.4991, 0.5456], ["Si", 0.499, 0.833, 0.5451], ["Si", 0.5002, 0.3332, 0.5449], ["Si", 0.6674, 0.6679, 0.5443], ["Si", 0.8334, 0.001, 0.5455], ["Si", 0.6672, 0.167, 0.5455], ["Si", 0.8335, 0.4993, 0.545], ["Si", 0.0011, 0.8337, 0.5448], ["Si", 0.9994, 0.3329, 0.5457], ["C", 0.1667, 0.5, 0.5313], ["C", 0.3333, 0.8333, 0.5313], ["C", 0.1667, 1.0, 0.5313], ["C", 0.3333, 0.3333, 0.5313], ["C", 0.5, 0.6667, 0.5313], ["C", 0.5, 0.1667, 0.5313], ["C", 0.6667, 0.5, 0.5313], ["C", 0.8333, 0.8333, 0.5313], ["C", 0.6667, 1.0, 0.5313], ["C", 0.8333, 0.3333, 0.5313], ["C", 0.0, 0.6667, 0.5313], ["C", 0.0, 0.1667, 0.5313], ["Si", 0.1667, 0.5, 0.4899], ["Si", 0.3333, 0.8333, 0.4899], ["Si", 0.1667, 1.0, 0.4899], ["Si", 0.3333, 0.3333, 0.4899], ["Si", 0.5, 0.6667, 0.4899], ["Si", 0.5, 0.1667, 0.4899], ["Si", 0.6667, 0.5, 0.4899], ["Si", 0.8333, 0.8333, 0.4899], ["Si", 0.6667, 1.0, 0.4899], ["Si", 0.8333, 0.3333, 0.4899], ["Si", 0.0, 0.6667, 0.4899], ["Si", 0.0, 0.1667, 0.4899], ["C", 0.1667, 0.6667, 0.4761], ["C", 0.3333, 0.0, 0.4761], ["C", 0.1667, 0.1667, 0.4761], ["C", 0.3333, 0.5, 0.4761], ["C", 0.5, 0.8333, 0.4761], ["C", 0.5, 0.3333, 0.4761], ["C", 0.6667, 0.6667, 0.4761], ["C", 0.8333, 0.0, 0.4761], ["C", 0.6667, 0.1667, 0.4761], ["C", 0.8333, 0.5, 0.4761], ["C", 0.0, 0.8333, 0.4761], ["C", 0.0, 0.3333, 0.4761], ["Si", 0.1667, 0.6667, 0.4347], ["Si", 0.3333, 0.0, 0.4347], ["Si", 0.1667, 0.1667, 0.4347], ["Si", 0.3333, 0.5, 0.4347], ["Si", 0.5, 0.8333, 0.4347], ["Si", 0.5, 0.3333, 0.4347], ["Si", 0.6667, 0.6667, 0.4347], ["Si", 0.8333, 0.0, 0.4347], ["Si", 0.6667, 0.1667, 0.4347], ["Si", 0.8333, 0.5, 0.4347], ["Si", 0.0, 0.8333, 0.4347], ["Si", 0.0, 0.3333, 0.4347], ["C", 1.0, 0.5, 0.4211], ["C", 0.1667, 0.8333, 0.4211], ["C", 0.0, 0.0, 0.4211], ["C", 0.1667, 0.3333, 0.4211], ["C", 0.3333, 0.6667, 0.4211], ["C", 0.3333, 0.1667, 0.4211], ["C", 0.5, 0.5, 0.4211], ["C", 0.6667, 0.8333, 0.4211], ["C", 0.5, 1.0, 0.4211], ["C", 0.6667, 0.3333, 0.4211], ["C", 0.8333, 0.6667, 0.4211], ["C", 0.8333, 0.1667, 0.4211], ["Si", 1.0, 0.5, 0.3796], ["Si", 0.1667, 0.8333, 0.3796], ["Si", 0.0, 0.0, 0.3796], ["Si", 0.1667, 0.3333, 0.3796], ["Si", 0.3333, 0.6667, 0.3796], ["Si", 0.3333, 0.1667, 0.3796], ["Si", 0.5, 0.5, 0.3796], ["Si", 0.6667, 0.8333, 0.3796], ["Si", 0.5, 1.0, 0.3796], ["Si", 0.6667, 0.3333, 0.3796], ["Si", 0.8333, 0.6667, 0.3796], ["Si", 0.8333, 0.1667, 0.3796], ["C", 0.1667, 0.6667, 0.3658], ["C", 0.3333, 0.0, 0.3658], ["C", 0.1667, 0.1667, 0.3658], ["C", 0.3333, 0.5, 0.3658], ["C", 0.5, 0.8333, 0.3658], ["C", 0.5, 0.3333, 0.3658], ["C", 0.6667, 0.6667, 0.3658], ["C", 0.8333, 0.0, 0.3658], ["C", 0.6667, 0.1667, 0.3658], ["C", 0.8333, 0.5, 0.3658], ["C", 0.0, 0.8333, 0.3658], ["C", 0.0, 0.3333, 0.3658], ["H", 0.1667, 0.6667, 0.3423], ["H", 0.3333, 0.0, 0.3423], ["H", 0.1667, 0.1667, 0.3423], ["H", 0.3333, 0.5, 0.3423], ["H", 0.5, 0.8333, 0.3423], ["H", 0.5, 0.3333, 0.3423], ["H", 0.6667, 0.6667, 0.3423], ["H", 0.8333, 0.0, 0.3423], ["H", 0.6667, 0.1667, 0.3423], ["H", 0.8333, 0.5, 0.3423], ["H", 0.0, 0.8333, 0.3423], ["H", 0.0, 0.3333, 0.3423], ["Si", 0.0025, 0.5044, 0.001], ["Si", 0.166, 0.8328, 0.9997], ["Si", 0.0046, 0.0047, 0.9993], ["Si", 0.169, 0.3371, 0.0035], ["Si", 0.3336, 0.6669, 0.9998], ["Si", 0.3344, 0.1705, 0.9999], ["Si", 0.4994, 0.5018, 0.9989], ["Si", 0.6683, 0.8361, 0.9983], ["Si", 0.4997, 0.0004, 0.9992], ["Si", 0.6675, 0.3363, 0.9981], ["Si", 0.836, 0.6692, 0.9982], ["Si", 0.8359, 0.1691, 0.9998], ["C", 0.1685, 0.6694, 0.0141], ["C", 0.3331, 0.0017, 0.0126], ["C", 0.1693, 0.169, 0.0145], ["C", 0.3367, 0.5034, 0.0146], ["C", 0.5014, 0.8352, 0.0131], ["C", 0.5016, 0.3359, 0.0129], ["C", 0.668, 0.6683, 0.0121], ["C", 0.8353, 0.0021, 0.0129], ["C", 0.6674, 0.1685, 0.0124], ["C", 0.8335, 0.5018, 0.013], ["C", 0.001, 0.8351, 0.013], ["C", 0.9997, 0.3356, 0.0144], ["Si", 0.1671, 0.6674, 0.0553], ["Si", 0.3332, 0.0002, 0.0548], ["Si", 0.1672, 0.1666, 0.0556], ["Si", 0.3347, 0.5012, 0.0556], ["Si", 0.5005, 0.8338, 0.0547], ["Si", 0.5005, 0.334, 0.0548], ["Si", 0.6669, 0.6669, 0.0544], ["Si", 0.8334, 0.0001, 0.0547], ["Si", 0.6667, 0.167, 0.0546], ["Si", 0.8329, 0.5003, 0.0547], ["Si", 0.9999, 0.8333, 0.0548], ["Si", 0.9993, 0.3335, 0.0556], ["C", 0.1667, 0.5, 0.0688], ["C", 0.3333, 0.8333, 0.0688], ["C", 0.1667, 1.0, 0.0688], ["C", 0.3333, 0.3333, 0.0688], ["C", 0.5, 0.6667, 0.0688], ["C", 0.5, 0.1667, 0.0688], ["C", 0.6667, 0.5, 0.0688], ["C", 0.8333, 0.8333, 0.0688], ["C", 0.6667, 1.0, 0.0688], ["C", 0.8333, 0.3333, 0.0688], ["C", 0.0, 0.6667, 0.0688], ["C", 0.0, 0.1667, 0.0688], ["Si", 0.1667, 0.5, 0.1103], ["Si", 0.3333, 0.8333, 0.1103], ["Si", 0.1667, 1.0, 0.1103], ["Si", 0.3333, 0.3333, 0.1103], ["Si", 0.5, 0.6667, 0.1103], ["Si", 0.5, 0.1667, 0.1103], ["Si", 0.6667, 0.5, 0.1103], ["Si", 0.8333, 0.8333, 0.1103], ["Si", 0.6667, 1.0, 0.1103], ["Si", 0.8333, 0.3333, 0.1103], ["Si", 0.0, 0.6667, 0.1103], ["Si", 0.0, 0.1667, 0.1103], ["C", 0.1667, 0.6667, 0.1241], ["C", 0.3333, 0.0, 0.1241], ["C", 0.1667, 0.1667, 0.1241], ["C", 0.3333, 0.5, 0.1241], ["C", 0.5, 0.8333, 0.1241], ["C", 0.5, 0.3333, 0.1241], ["C", 0.6667, 0.6667, 0.1241], ["C", 0.8333, 0.0, 0.1241], ["C", 0.6667, 0.1667, 0.1241], ["C", 0.8333, 0.5, 0.1241], ["C", 0.0, 0.8333, 0.1241], ["C", 0.0, 0.3333, 0.1241], ["Si", 0.1667, 0.6667, 0.1654], ["Si", 0.3333, 0.0, 0.1654], ["Si", 0.1667, 0.1667, 0.1654], ["Si", 0.3333, 0.5, 0.1654], ["Si", 0.5, 0.8333, 0.1654], ["Si", 0.5, 0.3333, 0.1654], ["Si", 0.6667, 0.6667, 0.1654], ["Si", 0.8333, 0.0, 0.1654], ["Si", 0.6667, 0.1667, 0.1654], ["Si", 0.8333, 0.5, 0.1654], ["Si", 0.0, 0.8333, 0.1654], ["Si", 0.0, 0.3333, 0.1654], ["C", 1.0, 0.5, 0.1791], ["C", 0.1667, 0.8333, 0.1791], ["C", 0.0, 0.0, 0.1791], ["C", 0.1667, 0.3333, 0.1791], ["C", 0.3333, 0.6667, 0.1791], ["C", 0.3333, 0.1667, 0.1791], ["C", 0.5, 0.5, 0.1791], ["C", 0.6667, 0.8333, 0.1791], ["C", 0.5, 1.0, 0.1791], ["C", 0.6667, 0.3333, 0.1791], ["C", 0.8333, 0.6667, 0.1791], ["C", 0.8333, 0.1667, 0.1791], ["Si", 1.0, 0.5, 0.2206], ["Si", 0.1667, 0.8333, 0.2206], ["Si", 0.0, 0.0, 0.2206], ["Si", 0.1667, 0.3333, 0.2206], ["Si", 0.3333, 0.6667, 0.2206], ["Si", 0.3333, 0.1667, 0.2206], ["Si", 0.5, 0.5, 0.2206], ["Si", 0.6667, 0.8333, 0.2206], ["Si", 0.5, 1.0, 0.2206], ["Si", 0.6667, 0.3333, 0.2206], ["Si", 0.8333, 0.6667, 0.2206], ["Si", 0.8333, 0.1667, 0.2206], ["C", 0.1667, 0.6667, 0.2344], ["C", 0.3333, 0.0, 0.2344], ["C", 0.1667, 0.1667, 0.2344], ["C", 0.3333, 0.5, 0.2344], ["C", 0.5, 0.8333, 0.2344], ["C", 0.5, 0.3333, 0.2344], ["C", 0.6667, 0.6667, 0.2344], ["C", 0.8333, 0.0, 0.2344], ["C", 0.6667, 0.1667, 0.2344], ["C", 0.8333, 0.5, 0.2344], ["C", 0.0, 0.8333, 0.2344], ["C", 0.0, 0.3333, 0.2344], ["H", 0.1667, 0.6667, 0.2578], ["H", 0.3333, 0.0, 0.2578], ["H", 0.1667, 0.1667, 0.2578], ["H", 0.3333, 0.5, 0.2578], ["H", 0.5, 0.8333, 0.2578], ["H", 0.5, 0.3333, 0.2578], ["H", 0.6667, 0.6667, 0.2578], ["H", 0.8333, 0.0, 0.2578], ["H", 0.6667, 0.1667, 0.2578], ["H", 0.8333, 0.5, 0.2578], ["H", 0.0, 0.8333, 0.2578], ["H", 0.0, 0.3333, 0.2578], ["O", 0.2139, 0.9663, 0.7046], ["O", 0.1834, 0.9886, 0.9048], ["La", 0.4907, 0.5663, 0.8626], ["O", 0.8473, 0.181, 0.9631], ["La", 0.4617, 0.7517, 0.7981], ["O", 0.6382, 0.1551, 0.6897], ["O", 0.3316, 0.6609, 0.9644], ["O", 0.9042, 0.7013, 0.9065], ["O", 0.8456, 0.2581, 0.8454], ["O", 0.1323, 0.3116, 0.9113], ["O", 0.6017, 0.5805, 0.6966], ["O", 0.4552, 0.7962, 0.8535], ["La", 0.8321, 0.3717, 0.6733], ["O", 0.4984, 0.0033, 0.6349], ["O", 0.0573, 0.6526, 0.8444], ["La", 0.8162, 0.109, 0.7425], ["O", 0.9206, 0.6326, 0.683], ["La", 0.9884, 0.7771, 0.7237], ["O", 0.9669, 0.289, 0.7042], ["La", 0.1904, 0.173, 0.8764], ["O", 0.6647, 0.3355, 0.6366], ["O", 0.6097, 0.6884, 0.9038], ["Sc", 0.1998, 0.1321, 0.7361], ["O", 0.3303, 0.6482, 0.6368], ["O", 0.5497, 0.3468, 0.8038], ["O", 0.8998, 0.3988, 0.9125], ["O", 0.2341, 0.249, 0.6997], ["O", 0.6563, 0.8378, 0.6353], ["O", 0.8231, 0.1584, 0.6387], ["La", 0.3721, 0.9462, 0.7404], ["O", 0.1494, 0.9429, 0.7634], ["O", 0.1866, 0.6792, 0.9049], ["O", 0.678, 0.5009, 0.8663], ["Sc", 0.0192, 0.3476, 0.9427], ["O", 0.6637, 0.338, 0.962], ["La", 0.1677, 0.4669, 0.7419], ["O", 0.865, 0.0442, 0.7933], ["O", 0.4375, 0.8748, 0.6912], ["O", 0.2174, 0.5716, 0.7914], ["La", 0.4037, 0.0982, 0.6704], ["La", 0.0964, 0.7066, 0.793], ["O", 0.3326, 0.1755, 0.9629], ["La", 0.6343, 0.2988, 0.8448], ["La", 0.3075, 0.115, 0.8003], ["O", 0.3417, 0.8926, 0.7957], ["La", 0.0056, 0.1306, 0.6739], ["O", 0.6701, 0.8396, 0.9624], ["O", 0.4158, 0.1934, 0.749], ["O", 0.4714, 0.5861, 0.7605], ["O", 0.9683, 0.0036, 0.7358], ["La", 0.8684, 0.904, 0.9268], ["O", 0.4868, 0.4906, 0.9624], ["La", 0.6738, 0.1698, 0.928], ["O", 0.1707, 0.3432, 0.9678], ["Sc", 0.3115, 0.3338, 0.9401], ["O", 0.1497, 0.6911, 0.7379], ["Sc", 0.0312, 0.6607, 0.9336], ["O", 0.1873, 0.8506, 0.6366], ["O", 0.1494, 0.316, 0.6368], ["O", 0.0078, 0.5069, 0.6367], ["O", 0.0117, 0.5107, 0.9649], ["O", 0.3821, 0.1261, 0.8494], ["La", 0.2913, 0.876, 0.8678], ["O", 0.8562, 0.7022, 0.7692], ["O", 0.444, 0.9965, 0.9077], ["La", 0.5384, 0.7407, 0.7173], ["O", 0.9327, 0.977, 0.873], ["O", 0.3003, 0.5724, 0.6996], ["O", 0.6782, 0.7491, 0.8345], ["O", 0.4917, 0.9994, 0.963], ["O", 0.9756, 0.9672, 0.6364], ["La", 0.762, 0.7098, 0.6593], ["O", 0.3342, 0.1956, 0.6351], ["La", 0.7343, 0.981, 0.8558], ["Sc", 0.6338, 0.9878, 0.6649], ["O", 0.0602, 0.9151, 0.8185], ["O", 0.0165, 0.015, 0.964], ["O", 0.1648, 0.8273, 0.9628], ["O", 0.4179, 0.3578, 0.9026], ["La", 0.5802, 0.4553, 0.7604], ["O", 0.5669, 0.9077, 0.7551], ["O", 0.7178, 0.0017, 0.9061], ["O", 0.1873, 0.2372, 0.7736], ["La", 0.0386, 0.2864, 0.8072], ["O", 0.2163, 0.379, 0.8485], ["O", 0.5451, 0.5261, 0.6339], ["La", 0.1988, 0.6985, 0.6713], ["Sc", 0.9504, 0.92, 0.7821], ["La", 0.8886, 0.7438, 0.8558], ["O", 0.8446, 0.6703, 0.9621], ["La", 0.3586, 0.4444, 0.6669], ["O", 0.7533, 0.9285, 0.6906], ["Sc", 0.3034, 0.0013, 0.9384], ["La", 0.0597, 0.4652, 0.8735], ["O", 0.943, 0.3294, 0.7663], ["La", 0.6689, 0.5181, 0.9248], ["La", 0.4769, 0.7897, 0.9283]]}, "structure_after_r2scan": {"lattice_angstrom": [[9.228, 5.328, 0.0], [-9.228, 5.328, 0.0], [0.0, 0.0, 45.662]], "sites_fractional": [["Si", 0.004, 0.5009, 0.6014], ["Si", 0.1735, 0.836, 0.6017], ["Si", 0.9937, 0.9928, 0.6013], ["Si", 0.16, 0.3262, 0.6014], ["Si", 0.3332, 0.6613, 0.6016], ["Si", 0.3316, 0.1715, 0.6002], ["Si", 0.5064, 0.5007, 0.5991], ["Si", 0.6635, 0.837, 0.6], ["Si", 0.498, 0.9994, 0.5996], ["Si", 0.6618, 0.3295, 0.6013], ["Si", 0.8359, 0.6655, 0.5904], ["Si", 0.8301, 0.1643, 0.6026], ["C", 0.1687, 0.667, 0.5872], ["C", 0.3335, 0.0036, 0.5866], ["C", 0.1606, 0.1613, 0.5869], ["C", 0.3331, 0.4947, 0.5875], ["C", 0.4962, 0.8307, 0.5863], ["C", 0.5007, 0.3335, 0.5858], ["C", 0.6698, 0.6711, 0.5855], ["C", 0.8322, 0.0004, 0.5869], ["C", 0.6667, 0.1661, 0.5869], ["C", 0.8329, 0.4964, 0.5869], ["C", 0.004, 0.8326, 0.5864], ["C", 0.9971, 0.3315, 0.5875], ["Si", 0.1678, 0.6669, 0.5457], ["Si", 0.3336, 0.0006, 0.5454], ["Si", 0.165, 0.1658, 0.5456], ["Si", 0.3324, 0.4981, 0.5457], ["Si", 0.499, 0.8331, 0.5453], ["Si", 0.4995, 0.3323, 0.545], ["Si", 0.6666, 0.6678, 0.5438], ["Si", 0.8333, 0.0013, 0.5456], ["Si", 0.6666, 0.1663, 0.5456], ["Si", 0.8332, 0.4983, 0.5444], ["Si", 0.0018, 0.8342, 0.5442], ["Si", 0.9995, 0.3326, 0.5459], ["C", 0.1667, 0.5, 0.5313], ["C", 0.3333, 0.8333, 0.5313], ["C", 0.1667, 1.0, 0.5313], ["C", 0.3333, 0.3333, 0.5313], ["C", 0.5, 0.6667, 0.5313], ["C", 0.5, 0.1667, 0.5313], ["C", 0.6667, 0.5, 0.5313], ["C", 0.8333, 0.8333, 0.5313], ["C", 0.6667, 1.0, 0.5313], ["C", 0.8333, 0.3333, 0.5313], ["C", 0.0, 0.6667, 0.5313], ["C", 0.0, 0.1667, 0.5313], ["Si", 0.1667, 0.5, 0.4899], ["Si", 0.3333, 0.8333, 0.4899], ["Si", 0.1667, 1.0, 0.4899], ["Si", 0.3333, 0.3333, 0.4899], ["Si", 0.5, 0.6667, 0.4899], ["Si", 0.5, 0.1667, 0.4899], ["Si", 0.6667, 0.5, 0.4899], ["Si", 0.8333, 0.8333, 0.4899], ["Si", 0.6667, 1.0, 0.4899], ["Si", 0.8333, 0.3333, 0.4899], ["Si", 0.0, 0.6667, 0.4899], ["Si", 0.0, 0.1667, 0.4899], ["C", 0.1667, 0.6667, 0.4761], ["C", 0.3333, 0.0, 0.4761], ["C", 0.1667, 0.1667, 0.4761], ["C", 0.3333, 0.5, 0.4761], ["C", 0.5, 0.8333, 0.4761], ["C", 0.5, 0.3333, 0.4761], ["C", 0.6667, 0.6667, 0.4761], ["C", 0.8333, 0.0, 0.4761], ["C", 0.6667, 0.1667, 0.4761], ["C", 0.8333, 0.5, 0.4761], ["C", 0.0, 0.8333, 0.4761], ["C", 0.0, 0.3333, 0.4761], ["Si", 0.1667, 0.6667, 0.4347], ["Si", 0.3333, 0.0, 0.4347], ["Si", 0.1667, 0.1667, 0.4347], ["Si", 0.3333, 0.5, 0.4347], ["Si", 0.5, 0.8333, 0.4347], ["Si", 0.5, 0.3333, 0.4347], ["Si", 0.6667, 0.6667, 0.4347], ["Si", 0.8333, 0.0, 0.4347], ["Si", 0.6667, 0.1667, 0.4347], ["Si", 0.8333, 0.5, 0.4347], ["Si", 0.0, 0.8333, 0.4347], ["Si", 0.0, 0.3333, 0.4347], ["C", 1.0, 0.5, 0.4211], ["C", 0.1667, 0.8333, 0.4211], ["C", 0.0, 0.0, 0.4211], ["C", 0.1667, 0.3333, 0.4211], ["C", 0.3333, 0.6667, 0.4211], ["C", 0.3333, 0.1667, 0.4211], ["C", 0.5, 0.5, 0.4211], ["C", 0.6667, 0.8333, 0.4211], ["C", 0.5, 1.0, 0.4211], ["C", 0.6667, 0.3333, 0.4211], ["C", 0.8333, 0.6667, 0.4211], ["C", 0.8333, 0.1667, 0.4211], ["Si", 1.0, 0.5, 0.3796], ["Si", 0.1667, 0.8333, 0.3796], ["Si", 0.0, 0.0, 0.3796], ["Si", 0.1667, 0.3333, 0.3796], ["Si", 0.3333, 0.6667, 0.3796], ["Si", 0.3333, 0.1667, 0.3796], ["Si", 0.5, 0.5, 0.3796], ["Si", 0.6667, 0.8333, 0.3796], ["Si", 0.5, 1.0, 0.3796], ["Si", 0.6667, 0.3333, 0.3796], ["Si", 0.8333, 0.6667, 0.3796], ["Si", 0.8333, 0.1667, 0.3796], ["C", 0.1667, 0.6667, 0.3658], ["C", 0.3333, 0.0, 0.3658], ["C", 0.1667, 0.1667, 0.3658], ["C", 0.3333, 0.5, 0.3658], ["C", 0.5, 0.8333, 0.3658], ["C", 0.5, 0.3333, 0.3658], ["C", 0.6667, 0.6667, 0.3658], ["C", 0.8333, 0.0, 0.3658], ["C", 0.6667, 0.1667, 0.3658], ["C", 0.8333, 0.5, 0.3658], ["C", 0.0, 0.8333, 0.3658], ["C", 0.0, 0.3333, 0.3658], ["H", 0.1667, 0.6667, 0.3423], ["H", 0.3333, 0.0, 0.3423], ["H", 0.1667, 0.1667, 0.3423], ["H", 0.3333, 0.5, 0.3423], ["H", 0.5, 0.8333, 0.3423], ["H", 0.5, 0.3333, 0.3423], ["H", 0.6667, 0.6667, 0.3423], ["H", 0.8333, 0.0, 0.3423], ["H", 0.6667, 0.1667, 0.3423], ["H", 0.8333, 0.5, 0.3423], ["H", 0.0, 0.8333, 0.3423], ["H", 0.0, 0.3333, 0.3423], ["Si", 0.0009, 0.5031, 0.0008], ["Si", 0.1654, 0.8318, 0.0002], ["Si", 0.0023, 0.0024, 0.9995], ["Si", 0.1675, 0.3347, 0.0037], ["Si", 0.3319, 0.6643, 0.0002], ["Si", 0.3323, 0.168, 0.0004], ["Si", 0.4983, 0.4992, 0.9994], ["Si", 0.666, 0.8339, 0.9988], ["Si", 0.4978, 0.9978, 0.9998], ["Si", 0.6658, 0.333, 0.9984], ["Si", 0.834, 0.6675, 0.9986], ["Si", 0.8357, 0.1673, 0.0002], ["C", 0.1669, 0.6677, 0.0142], ["C", 0.3321, 0.0002, 0.0132], ["C", 0.1672, 0.1667, 0.0147], ["C", 0.3353, 0.5011, 0.0149], ["C", 0.4996, 0.833, 0.0134], ["C", 0.5003, 0.3334, 0.0132], ["C", 0.6664, 0.6665, 0.0124], ["C", 0.8337, 0.0, 0.0132], ["C", 0.6666, 0.1662, 0.0126], ["C", 0.8321, 0.5, 0.0129], ["C", 0.9998, 0.8335, 0.0132], ["C", 0.9991, 0.3351, 0.0145], ["Si", 0.1666, 0.6669, 0.0552], ["Si", 0.3329, 0.9999, 0.055], ["Si", 0.1668, 0.1661, 0.0556], ["Si", 0.3345, 0.5007, 0.0556], ["Si", 0.5002, 0.8333, 0.0548], ["Si", 0.5002, 0.3334, 0.0548], ["Si", 0.6665, 0.6665, 0.0544], ["Si", 0.8331, 0.9997, 0.0547], ["Si", 0.6666, 0.1665, 0.0546], ["Si", 0.8327, 0.4999, 0.0546], ["Si", 0.9996, 0.833, 0.0547], ["Si", 0.9992, 0.3336, 0.0556], ["C", 0.1667, 0.5, 0.0688], ["C", 0.3333, 0.8333, 0.0688], ["C", 0.1667, 1.0, 0.0688], ["C", 0.3333, 0.3333, 0.0688], ["C", 0.5, 0.6667, 0.0688], ["C", 0.5, 0.1667, 0.0688], ["C", 0.6667, 0.5, 0.0688], ["C", 0.8333, 0.8333, 0.0688], ["C", 0.6667, 1.0, 0.0688], ["C", 0.8333, 0.3333, 0.0688], ["C", 0.0, 0.6667, 0.0688], ["C", 0.0, 0.1667, 0.0688], ["Si", 0.1667, 0.5, 0.1103], ["Si", 0.3333, 0.8333, 0.1103], ["Si", 0.1667, 1.0, 0.1103], ["Si", 0.3333, 0.3333, 0.1103], ["Si", 0.5, 0.6667, 0.1103], ["Si", 0.5, 0.1667, 0.1103], ["Si", 0.6667, 0.5, 0.1103], ["Si", 0.8333, 0.8333, 0.1103], ["Si", 0.6667, 1.0, 0.1103], ["Si", 0.8333, 0.3333, 0.1103], ["Si", 0.0, 0.6667, 0.1103], ["Si", 0.0, 0.1667, 0.1103], ["C", 0.1667, 0.6667, 0.1241], ["C", 0.3333, 0.0, 0.1241], ["C", 0.1667, 0.1667, 0.1241], ["C", 0.3333, 0.5, 0.1241], ["C", 0.5, 0.8333, 0.1241], ["C", 0.5, 0.3333, 0.1241], ["C", 0.6667, 0.6667, 0.1241], ["C", 0.8333, 0.0, 0.1241], ["C", 0.6667, 0.1667, 0.1241], ["C", 0.8333, 0.5, 0.1241], ["C", 0.0, 0.8333, 0.1241], ["C", 0.0, 0.3333, 0.1241], ["Si", 0.1667, 0.6667, 0.1654], ["Si", 0.3333, 0.0, 0.1654], ["Si", 0.1667, 0.1667, 0.1654], ["Si", 0.3333, 0.5, 0.1654], ["Si", 0.5, 0.8333, 0.1654], ["Si", 0.5, 0.3333, 0.1654], ["Si", 0.6667, 0.6667, 0.1654], ["Si", 0.8333, 0.0, 0.1654], ["Si", 0.6667, 0.1667, 0.1654], ["Si", 0.8333, 0.5, 0.1654], ["Si", 0.0, 0.8333, 0.1654], ["Si", 0.0, 0.3333, 0.1654], ["C", 1.0, 0.5, 0.1791], ["C", 0.1667, 0.8333, 0.1791], ["C", 0.0, 0.0, 0.1791], ["C", 0.1667, 0.3333, 0.1791], ["C", 0.3333, 0.6667, 0.1791], ["C", 0.3333, 0.1667, 0.1791], ["C", 0.5, 0.5, 0.1791], ["C", 0.6667, 0.8333, 0.1791], ["C", 0.5, 1.0, 0.1791], ["C", 0.6667, 0.3333, 0.1791], ["C", 0.8333, 0.6667, 0.1791], ["C", 0.8333, 0.1667, 0.1791], ["Si", 1.0, 0.5, 0.2206], ["Si", 0.1667, 0.8333, 0.2206], ["Si", 0.0, 0.0, 0.2206], ["Si", 0.1667, 0.3333, 0.2206], ["Si", 0.3333, 0.6667, 0.2206], ["Si", 0.3333, 0.1667, 0.2206], ["Si", 0.5, 0.5, 0.2206], ["Si", 0.6667, 0.8333, 0.2206], ["Si", 0.5, 1.0, 0.2206], ["Si", 0.6667, 0.3333, 0.2206], ["Si", 0.8333, 0.6667, 0.2206], ["Si", 0.8333, 0.1667, 0.2206], ["C", 0.1667, 0.6667, 0.2344], ["C", 0.3333, 0.0, 0.2344], ["C", 0.1667, 0.1667, 0.2344], ["C", 0.3333, 0.5, 0.2344], ["C", 0.5, 0.8333, 0.2344], ["C", 0.5, 0.3333, 0.2344], ["C", 0.6667, 0.6667, 0.2344], ["C", 0.8333, 0.0, 0.2344], ["C", 0.6667, 0.1667, 0.2344], ["C", 0.8333, 0.5, 0.2344], ["C", 0.0, 0.8333, 0.2344], ["C", 0.0, 0.3333, 0.2344], ["H", 0.1667, 0.6667, 0.2578], ["H", 0.3333, 0.0, 0.2578], ["H", 0.1667, 0.1667, 0.2578], ["H", 0.3333, 0.5, 0.2578], ["H", 0.5, 0.8333, 0.2578], ["H", 0.5, 0.3333, 0.2578], ["H", 0.6667, 0.6667, 0.2578], ["H", 0.8333, 0.0, 0.2578], ["H", 0.6667, 0.1667, 0.2578], ["H", 0.8333, 0.5, 0.2578], ["H", 0.0, 0.8333, 0.2578], ["H", 0.0, 0.3333, 0.2578], ["O", 0.2057, 0.9516, 0.7049], ["O", 0.1747, 0.9597, 0.9056], ["La", 0.4849, 0.549, 0.8626], ["O", 0.8501, 0.1801, 0.9638], ["La", 0.4529, 0.7342, 0.7984], ["O", 0.6291, 0.1444, 0.69], ["O", 0.3269, 0.6552, 0.965], ["O", 0.8987, 0.6859, 0.9069], ["O", 0.8389, 0.2374, 0.8455], ["O", 0.1416, 0.3158, 0.9117], ["O", 0.5975, 0.5737, 0.6965], ["O", 0.4471, 0.7719, 0.8546], ["La", 0.8251, 0.358, 0.6727], ["O", 0.4969, 0.9985, 0.6352], ["O", 0.0516, 0.6369, 0.8448], ["La", 0.8082, 0.09, 0.7431], ["O", 0.9065, 0.6158, 0.6836], ["La", 0.9808, 0.7614, 0.7241], ["O", 0.9593, 0.2764, 0.7047], ["La", 0.1885, 0.1554, 0.8781], ["O", 0.6632, 0.3336, 0.6367], ["O", 0.5909, 0.66, 0.905], ["Sc", 0.1943, 0.1162, 0.7361], ["O", 0.3297, 0.6449, 0.637], ["O", 0.5475, 0.3343, 0.8046], ["O", 0.8889, 0.367, 0.9115], ["O", 0.2294, 0.2338, 0.6995], ["O", 0.6559, 0.8336, 0.6355], ["O", 0.8202, 0.1536, 0.6392], ["La", 0.3663, 0.9332, 0.7404], ["O", 0.1464, 0.9276, 0.7636], ["O", 0.1813, 0.6601, 0.9058], ["O", 0.6741, 0.4834, 0.8675], ["Sc", 0.0211, 0.3474, 0.9426], ["O", 0.6623, 0.3307, 0.9624], ["La", 0.1506, 0.4507, 0.741], ["O", 0.8551, 0.0246, 0.7936], ["O", 0.4316, 0.8624, 0.6911], ["O", 0.2087, 0.5529, 0.7918], ["La", 0.3922, 0.0844, 0.6701], ["La", 0.0906, 0.6925, 0.7936], ["O", 0.3272, 0.1698, 0.9636], ["La", 0.63, 0.2813, 0.8458], ["La", 0.3035, 0.1003, 0.8009], ["O", 0.3355, 0.8758, 0.7971], ["La", 0.9995, 0.1209, 0.6738], ["O", 0.6654, 0.8366, 0.963], ["O", 0.4105, 0.1799, 0.7493], ["O", 0.4692, 0.5738, 0.7613], ["O", 0.9634, 0.9882, 0.736], ["La", 0.8602, 0.8871, 0.9282], ["O", 0.4864, 0.4862, 0.963], ["La", 0.6733, 0.1536, 0.9292], ["O", 0.1678, 0.3373, 0.9682], ["Sc", 0.3115, 0.3311, 0.941], ["O", 0.1432, 0.6757, 0.738], ["Sc", 0.0383, 0.6681, 0.9342], ["O", 0.1858, 0.8481, 0.6372], ["O", 0.1449, 0.3101, 0.6372], ["O", 0.0046, 0.5041, 0.6368], ["O", 0.0086, 0.5093, 0.9645], ["O", 0.3776, 0.1092, 0.85], ["La", 0.2866, 0.8575, 0.8682], ["O", 0.8535, 0.6889, 0.7701], ["O", 0.4422, 0.9826, 0.9077], ["La", 0.5274, 0.7259, 0.7177], ["O", 0.9285, 0.962, 0.8743], ["O", 0.2916, 0.5573, 0.6996], ["O", 0.6754, 0.7316, 0.8357], ["O", 0.4866, 0.9942, 0.9636], ["O", 0.9724, 0.9601, 0.6364], ["La", 0.7532, 0.6992, 0.66], ["O", 0.3338, 0.1949, 0.6355], ["La", 0.7306, 0.9637, 0.8564], ["Sc", 0.6263, 0.9763, 0.6653], ["O", 0.0588, 0.9048, 0.8192], ["O", 0.0117, 0.0104, 0.9641], ["O", 0.1667, 0.829, 0.9635], ["O", 0.413, 0.3243, 0.9048], ["La", 0.5785, 0.4439, 0.7613], ["O", 0.5589, 0.8933, 0.7557], ["O", 0.7104, 0.9806, 0.9064], ["O", 0.1726, 0.2076, 0.775], ["La", 0.0313, 0.2684, 0.8072], ["O", 0.2082, 0.3524, 0.8486], ["O", 0.5441, 0.5237, 0.634], ["La", 0.1934, 0.6869, 0.6709], ["Sc", 0.9502, 0.9096, 0.7825], ["La", 0.8847, 0.7278, 0.8566], ["O", 0.8406, 0.6689, 0.9624], ["La", 0.3531, 0.431, 0.6666], ["O", 0.7447, 0.9137, 0.6914], ["Sc", 0.3088, 0.0005, 0.9386], ["La", 0.0536, 0.4452, 0.8736], ["O", 0.9301, 0.3105, 0.7667], ["La", 0.6658, 0.4995, 0.9254], ["La", 0.4695, 0.7739, 0.9282]]}, "definitions": "The barrier for holes is the channel's valence edge less the insulator's, and that for electrons is the insulator's conduction edge less the channel's. By our own rule, the glass's valence edge passes over one filled level for every 20 anions, which in oxides usually puts it 0.2 to 0.7 eV under the highest, and with nitrogen can put it further. Its conduction edge passes over up to as many empty levels that are spread over fewer than ten atoms.", "notes_on_the_results": {"known_limit": "Against 12 measured cases on GaN and SiC, ten of this method's conduction edges were within about 0.8 eV, as often high as low. MgO's was about 3 eV too low, and that of an oxide of Al and Ti 1.5 eV too high. So a change in the barrier for electrons between insulators was no better than predicting none. "}, "run_times": ["r²SCAN and HSE06 on the channel's crystal (8 atoms): 8 s on 16 vCPUs (Intel Xeon).", "melt, quench and vibrations of the glass with PET-MAD, 6 runs (100 atoms): 1,864 to 2,225 s each on 4 vCPUs (AMD EPYC).", "r²SCAN relaxation of the glass in the DFT code, 6 runs (100 atoms): 293 to 573 s each on 16 vCPUs (AMD EPYC, Intel Xeon).", "levels of the glass in the DFT code, once with HSE06 and twice with dielectric-dependent PBE0, 6 runs (100 atoms): 297 to 589 s each on 16 vCPUs (AMD EPYC, Intel Xeon).", "melt and quench of the insulator on the channel with PET-MAD, 10 runs (265 atoms): 746 to 1,531 s each on 16 vCPUs (AMD EPYC, Intel Xeon).", "r²SCAN relaxation of the stack in the DFT code, 10 runs (361 atoms): 221 to 709 s each on 16 vCPUs (AMD EPYC, Intel Xeon)."]}